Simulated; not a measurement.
{"formula": "Mg3Pd2AgIn3", "space_group": "P-62m", "property": "plasma frequency and Fermi velocity", "method": {"name": "r²SCAN", "program": "The DFT code and BoltzTraP2 26.3.1", "known_error": "In our tests on 28 metals, its plasma frequencies missed the measured ones by 13% in the median and were mostly too high, most of all in the magnets Fe and FeSn, at 1.7 and 2.6 times the measured."}, "notes": ["BoltzTraP2 interpolated the bands from 285 irreducible k-points. The sums over the Fermi surface are at 300 K, without spin–orbit coupling. The plasma frequency is Drude's, unscreened. All electrons are taken to have one mean free path λ, which isn't calculated. Correlations that make electrons heavier are left out."], "structure": {"cell": {"a": 7.852, "c": 3.222}, "sites": [["Mg", "3f", 0.3811, 0, 0], ["Pd", "2d", "1/3", "2/3", 0.5], ["Ag", "1a", 0, 0, 0], ["In", "3g", 0.7007, 0, 0.5]], "relaxed_in": "r²SCAN", "starting_structure": "a calculated one from the Alexandria database"}, "values": {"plasma_frequency_eV": 5.73, "rms_fermi_velocity_1e5_m_per_s": 8.89, "resistivity_times_mean_free_path_1e-16_ohm_m2": 14.5, "lowest_plasma_frequency_eV": 5.64, "highest_plasma_frequency_eV": 5.78, "resistivity_times_mean_free_path_along_best_axis_1e-16_ohm_m2": 13.7, "resistivity_times_mean_free_path_along_worst_axis_1e-16_ohm_m2": 15.0}, "ground_state": {"method": "r²SCAN", "program": "dft", "energy_above_hull_meV_per_atom": 36, "magnetic_order": "none"}, "notes_on_the_results": {"notes": ["The plasma frequency is 5.78 eV in the ab plane and 5.64 along c, with a root mean square of 5.73. On their own k-mesh, these sums have 0.30 states per eV and atom at the Fermi level.", "The resistivity times λ is 15.0 × 10⁻¹⁶ Ω m² in the ab plane and 13.7 along c, with a harmonic mean of 14.5."]}, "run_times": {"this_property": ["r²SCAN single point with band energies (9 atoms, 300 k-points, bands at 56 k-points): 25 s on 4 vCPUs (AMD EPYC).", "r²SCAN single point with band energies, 4 runs (9 atoms, 300 k-points): from 11 s (bands at 132 k-points) to 25 s (bands at 320 k-points) on 16 vCPUs (AMD EPYC), summing to 73 s.", "BoltzTraP2, band interpolation and Boltzmann transport, 3 runs (9 atoms, 5 bands): from 11 s (132 irreducible k-points) to 12 s (285 irreducible k-points) on 4 vCPUs (AMD EPYC), summing to 35 s.", "Together these used 23 vCPU-minutes."]}}